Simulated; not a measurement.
{"formula": "SrRuGe", "space_group": "P4/nmm", "property": "one free layer's structure and bands, and the energy to peel it off the crystal", "method": {"name": "r²SCAN+rVV10", "program": "dft", "known_error": "In our tests its exfoliation energies lay within the wide scatter of measurements for three crystals and 35% under the one measurement for a fourth, and of gapless layers only graphene has been compared, whose work function it put 0.3 eV too low."}, "notes": ["Those differ slightly, which adds to the error of any difference between the runs, and can by itself fail a check.", "The layer's values leave out spin–orbit coupling.", "The layer was relaxed with about 14 Å of vacuum between its images, keeping its symmetry, and wasn't tested for distortions or unstable vibrations. Its cell is converged to about 0.3% by its stress, with any steps made between relaxations in fixed cells.", "The space group and the ground state are the bulk crystal's, as are the sizes of the errors in the later notes, though their warnings about the method hold for the layer too."], "caution": "Some of these results are doubtful; see the notes after them.", "structure": {"free_layer": {"layer_group_in_its_standard_setting": "p4/nmm", "cell": {"a": 4.31, "b": 4.31, "gamma": 90.0}, "columns": ["element", "x", "y", "height_Å"], "atoms": [["Sr", 0.5, 0.5, -2.317], ["Sr", 0.0, 0.0, 2.317], ["Ru", 0.0, 0.5, 0.0], ["Ru", 0.5, 0.0, 0.0], ["Ge", 0.0, 0.0, -1.186], ["Ge", 0.5, 0.5, 1.186]], "relaxed_in": "r²SCAN+rVV10"}, "bulk_crystal": {"origin_choice": 2, "cell": {"a": 4.372, "c": 7.138}, "sites": [["Sr", "2c", 0.25, 0.25, 0.3132], ["Ru", "2a", 0.75, 0.25, 0], ["Ge", "2c", 0.25, 0.25, 0.8344]], "relaxed_in": "r²SCAN+rVV10", "starting_structure": "a calculated one from the Open Quantum Materials Database"}}, "values": {"exfoliation_energy_meV_per_Å2": 45.5, "exfoliation_energy_meV_per_atom": 145, "layer_band_gap_eV": 0.0, "layer_states_at_fermi_level_per_eV_per_atom": 0.22, "layer_band_overlap_eV": 0.19, "layer_work_function_eV": 2.49, "layer_magnetic_order": "none", "layer_thickness_between_outermost_nuclei_Å": 4.63, "layer_strain_when_freed_percent": -1.4, "layer_spacing_in_the_crystal_Å": 7.14, "shortest_contact_between_layers_Å": 3.72}, "ground_state": {"method": "r²SCAN+rVV10", "program": "dft", "energy_above_hull_meV_per_atom": 2, "magnetic_order": "none"}, "notes_on_the_results": {"notes": ["The layer's bands overlap only slightly, and the method makes gaps too narrow, so the real layer may have one.", "The shortest contact between the crystal's layers is Sr–Ge, which may be partly a chemical bond, unlike those in the van der Waals crystals of our tests."]}, "run_times": {"this_property": ["r²SCAN+rVV10 single point, 2 runs (6 atoms, 1,690 k-points): 9 to 17 s each on 16 vCPUs (AMD EPYC).", "r²SCAN+rVV10 single point, 4 runs (6 atoms, 169 k-points, cell with vacuum): from 20 s to 73 s (spin-polarised) on 4 vCPUs (AMD EPYC), summing to 2.6 min.", "r²SCAN+rVV10 relaxation in a fixed cell, 3 runs (6 atoms, 169 k-points, cell with vacuum): from 22 s (4 steps) to 24 s (3 steps) on 16 vCPUs (AMD EPYC), summing to 70 s.", "r²SCAN+rVV10 single point with band energies, 2 runs (6 atoms, 169 k-points, cell with vacuum): 11 s (bands at 100 k-points) and 19 s (bands at 241 k-points) on 16 vCPUs (AMD EPYC).", "r²SCAN+rVV10 single point with band energies, 2 runs (6 atoms, 169 k-points, cell with vacuum): 13 s (bands at 28 k-points) and 14 s (bands at 24 k-points) on 4 vCPUs (AMD EPYC).", "Together these used 46 vCPU-minutes."]}}